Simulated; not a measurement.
{"formula": "MnRh6Pd", "space_group": "P4/mmm", "property": "orbital make-up of the electronic states", "method": {"name": "r²SCAN, with Löwdin's projections of the states", "program": "our DFT code", "known_error": "In our tests on 61 crystals, our DFT code and VASP agreed within 0.05 eV on a centre and 1 point on a share nine times in ten, but another choice of orbitals often changes a share by 10 to 60% of itself, and typically moves a centre by 0.1 eV, or by 0.3 for an early metal's d and 0.7 for a metal's p."}, "notes": ["Our DFT code projects the states on free atoms' orbitals, made orthogonal by Löwdin's method, and our own script averages over energy, so counts and shares are approximate.", "A shell's centre is the mean energy of the middle 80% of its filled states, over all its element's atoms, and its marks are the means around their 10% and 90% points. Its count includes its share of the bonds, so a formally empty shell has one too.", "Energies are from the Fermi level, and states are counted down to −12 eV. A shell may have gaps between its marks, so its centre is a mean and needn't be a level. Weight in a distant band can pull a mark far out, and the centre too.", "Densities of states are of both spins, and are converged to about 5%, except beside narrow peaks and in dips. Those at the Fermi level are averaged over about 0.1 eV, so beside a steep edge they take in its tail.", "The rest of the states lies in shells that aren't named, such as most elements' outer s, or in no orbital, as between the atoms. Most metals' empty p shells aren't projected on, so their neighbours' counts and shares take in part of that weight.", "The remaining notes are on the crystal's structure and ground state.", "r²SCAN can give a metal moments that are too large, or that the real one lacks, and can choose the wrong order."], "values": {"filled_shells": {"Mn 3d": {"electrons_per_atom": 5.5, "centre_eV": -2.94, "lower_mark_eV": -5.0, "upper_mark_eV": -0.9}, "Rh 4d": {"electrons_per_atom": 8.2, "centre_eV": -2.82, "lower_mark_eV": -5.2, "upper_mark_eV": -0.6}, "Pd 4d": {"electrons_per_atom": 9.1, "centre_eV": -3.49, "lower_mark_eV": -5.4, "upper_mark_eV": -1.0}}, "states_at_the_fermi_level_per_eV_per_atom": 1.45, "mean_states_per_eV_per_atom_in_ranges_from_the_fermi_level": {"−1.5 to 0 eV": 1.38, "−0.3 to 0 eV": 1.38, "0 to 0.3 eV": 1.2, "0 to 1.5 eV": 0.86}, "shares_at_the_fermi_level_percent": {"Rh 4d": 80, "Pd 4d": 8, "Mn 3d": 7, "the rest": 5}, "states_at_the_fermi_level_per_eV_per_atom_of_its_element": {"Mn 3d": 0.77, "Rh 4d": 1.55, "Pd 4d": 0.9}}, "structure": {"cell": {"a": 3.811, "c": 7.629}, "sites": [["Mn", "1a", 0, 0, 0], ["Rh", "1c", 0.5, 0.5, 0], ["Rh", "1d", 0.5, 0.5, 0.5], ["Rh", "4i", 0, 0.5, 0.2454], ["Pd", "1b", 0, 0, 0.5]], "relaxed_in": "r²SCAN", "starting_structure": "a calculated one from the Alexandria database"}, "ground_state": {"method": "r²SCAN", "program": "our DFT code", "energy_above_hull_meV_per_atom": 86, "magnetic_order": "antiferromagnetic"}, "notes_on_the_results": {"notes": ["Within 1.5 eV of the Fermi level the density of states, per eV and atom and averaged over about 0.1 eV, is highest (1.57) at −0.95 eV. Within 1.5 eV of the Fermi level it is lowest (0.35) at the upper end of that range."]}, "run_times": {"this_property": ["Our DFT code, r²SCAN single point with density of states (16 atoms, 245 k-points, 1,296-point k-mesh for the density of states, spin-polarised): 48 s on 16 vCPUs (Intel Xeon)."]}}